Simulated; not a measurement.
{"formula": "Ba3Pt7B2", "space_group": "R-3m", "property": "Bader charges", "method": {"name": "r²SCAN, with Bader's analysis of the density", "program": "our DFT code", "known_error": "In our tests on over 100 crystals, our DFT code's and VASP's mean charges of an element differed by 0.01 e in the median, and by about 0.3 e at most, in perchlorates, where our DFT code's match a calculation with all the electrons."}, "notes": ["Sites are numbered by element in the order of the structure's list, and are given only where an element's atoms differ by 0.05 e or more.", "A Bader charge is not an oxidation state: in a salt it's usually smaller, and in an alloy it also counts how the atoms share the space.", "Our own script averages the atoms' charges, and gives any maximum of the density on a bond between two like atoms of a non-metal or metalloid to those atoms.", "Electrons between the atoms, as in an electride, count as an atom's unless the density has a maximum there.", "The values leave out spin–orbit coupling."], "values": {"mean_charges_e": {"Ba": 1.26, "Pt": -0.62, "B": 0.3}, "charges_of_unlike_sites_e": {"Pt1": -0.77, "Pt2": -0.6}, "mean_basin_volumes_Å3": {"Ba": 21.8, "Pt": 20.6, "B": 6.6}}, "structure": {"cell": {"a": 5.702, "c": 23.686}, "sites": [["Ba", "3a", 0, 0, 0], ["Ba", "6c", 0, 0, 0.1437], ["Pt", "3b", 0, 0, 0.5], ["Pt", "18h", 0.1643, 0.8357, 0.3963], ["B", "6c", 0, 0, 0.3296]], "relaxed_in": "r²SCAN", "starting_structure": "a calculated one, made by putting other elements into a structure from the Materials Project or the Crystallography Open Database and relaxing it with the learned potential PET-OMat"}, "ground_state": {"method": "r²SCAN", "program": "our DFT code", "energy_above_hull_meV_per_atom": 0, "magnetic_order": "none"}, "run_times": {"this_property": ["Our DFT code, r²SCAN single point with Bader charges (12 atoms, 500 k-points): 47 s on 4 vCPUs (AMD EPYC)."]}}